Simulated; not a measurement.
{"material": "amorphous Hf₈₀La₂₀ oxide", "family": "amorphous high-κ oxides", "design": {"base": "Hf", "second": "La", "second_percent": 20, "third": null, "third_percent": 0, "fourth": null, "fourth_percent": 0, "nitrogen": 0}, "nominal_atomic_percent": {"Hf": 27.59, "La": 6.9, "O": 65.52}, "method": "One cell of this glass, which learned potentials quenched from the melt and DFT then relaxed. One cell's values scatter about the glass's. Springs kept the hot anions from pairing. So fast a quench leaves more disorder than a real glass has, and the composition may really crystallise or unmix. VASP then calculated the cells in r²SCAN+rVV10 at one k-point, without spin. A cell counts as relaxed if no force is over 0.15 eV/Å. A learned potential proposes how the ions follow a strain or a field, and directions in which it slides are pinned. That can leave one cell's modulus a fifth too high. The moduli are Voigt's averages, an upper bound. Neighbours are counted within 1.32 times the cation's usual distance to its three nearest anions, and their means are over the cations. The mean bond length averages each kind of bond's median. The formation energy is from the elements' crystals and molecules, whose runs had their own cutoff and k-meshes, with no correction. The electrons' responses are plain r²SCAN's. The spectrum is of independent electrons on a finer mesh, with the empty bands raised by HSE06's shift. Tauc's line is fitted where α is 30,000 to 200,000 per cm, and no gap is given where it ends well below the cells' lowest transitions. The index is at 633 nm, from ε∞ in a finite field, with that spectrum's dispersion.", "check_against_measurements": {"summary": "Against measurements on dense films and bulk glasses of oxides and oxynitrides, this method's mean error, and its root-mean-square error in a change, were: density 1% low and 5% (45 cases); Young's modulus 18% low and 21% (29 cases); index 1% high and 3% (34 cases); dielectric constant κ 3% low and 37% (76 cases); Tauc gap 13% low and 23% (31 cases, and 1 with no value). Over amorphous materials of all sorts, they were 1% high and 2% for 50 bond lengths, and 1% high and 13% for 53 coordination numbers. No formation energy or thermal conductivity was compared.", "properties": {"density": {"bar": "met", "least_change_taken_as_resolved": "12%"}, "Young's modulus": {"bar": "missed, with an error in a change of 21% (23% among films), against a bar of 11% and 64% for predicting no change", "least_change_taken_as_resolved": "26%"}, "refractive index": {"bar": "missed, with an error in a change of 4.1% among films, against a bar of 3.5% and 19% for predicting no change", "least_change_taken_as_resolved": "7%"}, "dielectric constant κ": {"bar": "missed, with an error in a change of 37% (45% among films), against a bar of 15% and 90% for predicting no change", "least_change_taken_as_resolved": "57%"}, "Tauc gap": {"bar": "missed, with an error in a change of 23%, against a bar of 9% and 39% for predicting no change", "least_change_taken_as_resolved": "26%"}, "mean bond length": {"bar": "missed, with an error in a change of 2.7% among films, against a bar of 2% and 22% for predicting no change", "least_change_taken_as_resolved": "4%"}, "mean coordination number": {"bar": "missed, with an error in a change of 13% (15% among films), against a bar of 10% and 69% for predicting no change", "least_change_taken_as_resolved": "17%"}}}, "atoms_in_the_cell": {"Hf": 28, "La": 6, "O": 65}, "density_g_per_cm3": 9.102, "youngs_modulus_gpa": 145.701, "mean_coordination": 6.794, "mean_bond_length_angstrom": 2.2, "formation_energy_ev_per_atom": -3.77, "static_dielectric_constant": 21.326, "refractive_index": 2.106, "tauc_gap_ev": 5.344, "bulk_modulus_gpa": 135.516, "shear_modulus_gpa": 55.156, "electronic_dielectric_constant": 4.311, "hse06_gap_between_levels_at_gamma_ev": 5.267, "failures": [], "structure_from_the_learned_potential": {"cubic_cell_side_angstrom": 10.821, "positions_angstrom": {"Hf": [[9.01, 10.128, 2.864], [6.218, 0.496, 1.191], [9.908, 8.002, 5.979], [8.708, 1.173, 10.037], [5.97, 8.871, 3.409], [2.918, 2.975, 6.209], [9.742, 6.096, 9.202], [1.03, 0.899, 0.473], [10.366, 0.632, 7.283], [7.198, 4.893, 0.054], [9.237, 2.604, 2.179], [6.545, 2.824, 4.673], [3.952, 3.099, 10.491], [0.521, 3.113, 8.912], [4.102, 8.336, 6.636], [6.695, 7.476, 8.543], [4.413, 6.822, 0.427], [7.026, 10.228, 6.291], [0.748, 7.987, 1.23], [3.94, 1.773, 3.017], [4.047, 5.37, 8.328], [2.325, 7.189, 3.888], [8.267, 8.361, 0.249], [1.227, 5.732, 6.84], [7.092, 6.073, 5.509], [4.63, 10.736, 9.217], [3.369, 9.747, 1.303], [4.554, 4.971, 3.14]], "La": [[6.668, 2.929, 8.079], [1.339, 9.081, 8.999], [10.014, 3.476, 5.439], [9.088, 6.054, 2.829], [1.278, 10.606, 4.402], [1.392, 4.6, 1.288]], "O": [[2.892, 1.409, 4.822], [4.742, 10.564, 2.694], [0.737, 9.811, 0.539], [10.408, 1.2, 5.403], [9.473, 2.299, 8.327], [8.575, 7.957, 9.124], [2.793, 8.728, 5.206], [4.396, 3.317, 4.415], [4.683, 7.132, 9.182], [9.578, 8.376, 1.851], [7.715, 5.558, 8.822], [4.673, 8.08, 2.085], [10.255, 2.203, 0.329], [2.359, 0.705, 2.079], [0.814, 6.903, 5.23], [4.653, 1.683, 0.816], [1.28, 2.098, 7.217], [5.44, 9.159, 5.346], [2.716, 8.048, 0.251], [10.576, 3.868, 3.003], [4.346, 1.879, 8.884], [2.83, 6.825, 7.387], [0.243, 9.617, 6.829], [2.01, 8.844, 2.717], [8.795, 6.257, 0.373], [6.444, 4.835, 4.008], [3.376, 9.71, 7.889], [7.22, 9.468, 1.815], [8.982, 10.12, 10.555], [2.824, 10.746, 10.325], [7.902, 8.082, 6.489], [8.116, 1.061, 1.404], [9.121, 6.092, 5.264], [6.32, 1.345, 6.12], [0.31, 0.622, 9.272], [5.65, 6.599, 6.936], [7.544, 10.218, 4.276], [3.402, 3.493, 2.013], [3.075, 6.074, 2.173], [0.023, 4.658, 10.136], [6.507, 7.334, 10.693], [1.956, 2.66, 10.459], [8.121, 4.193, 1.755], [8.405, 2.489, 4.023], [10.749, 7.133, 7.684], [4.581, 3.905, 6.993], [0.235, 7.319, 10.28], [0.605, 6.493, 2.571], [7.109, 7.286, 3.812], [7.751, 3.101, 10.224], [10.501, 4.62, 7.612], [7.511, 4.06, 6.149], [5.993, 1.875, 2.957], [10.45, 0.674, 2.556], [8.475, 0.025, 7.52], [3.28, 5.178, 10.388], [5.915, 9.396, 7.945], [4.009, 6.326, 4.557], [10.053, 9.138, 4.311], [1.669, 4.288, 5.423], [5.553, 5.279, 1.327], [5.443, 4.304, 9.586], [5.091, 9.834, 0.135], [6.65, 0.745, 9.89], [2.27, 4.304, 8.061]]}}, "structure_relaxed_by_dft": {"cubic_cell_side_angstrom": 10.782, "positions_angstrom": {"Hf": [[8.97, 10.11, 2.827], [6.189, 0.483, 1.173], [9.888, 7.974, 5.954], [8.673, 1.153, 9.981], [5.943, 8.839, 3.403], [2.925, 2.956, 6.196], [9.709, 6.063, 9.16], [0.999, 0.896, 0.495], [10.335, 0.622, 7.253], [7.161, 4.884, 0.051], [9.191, 2.608, 2.149], [6.525, 2.813, 4.646], [3.934, 3.099, 10.466], [0.509, 3.085, 8.89], [4.096, 8.304, 6.622], [6.672, 7.467, 8.501], [4.391, 6.812, 0.421], [6.997, 10.202, 6.262], [0.739, 7.951, 1.24], [3.922, 1.757, 3.005], [4.031, 5.362, 8.299], [2.328, 7.165, 3.88], [8.233, 8.312, 0.255], [1.225, 5.711, 6.817], [7.075, 6.05, 5.505], [4.595, 10.713, 9.186], [3.346, 9.717, 1.289], [4.549, 4.955, 3.129]], "La": [[6.653, 2.935, 8.052], [1.345, 9.025, 8.97], [9.974, 3.461, 5.424], [9.047, 6.03, 2.834], [1.277, 10.564, 4.387], [1.381, 4.585, 1.283]], "O": [[2.894, 1.393, 4.82], [4.73, 10.526, 2.682], [0.77, 9.759, 0.524], [10.361, 1.18, 5.37], [9.415, 2.29, 8.267], [8.55, 7.941, 9.093], [2.786, 8.705, 5.187], [4.384, 3.301, 4.404], [4.659, 7.136, 9.138], [9.546, 8.337, 1.853], [7.686, 5.538, 8.765], [4.644, 8.047, 2.091], [10.204, 2.213, 0.296], [2.348, 0.701, 2.087], [0.812, 6.902, 5.226], [4.61, 1.64, 0.795], [1.26, 2.09, 7.182], [5.423, 9.13, 5.332], [2.702, 8.014, 0.239], [10.541, 3.846, 2.982], [4.317, 1.9, 8.839], [2.811, 6.815, 7.362], [0.254, 9.578, 6.789], [2.002, 8.809, 2.702], [8.763, 6.229, 0.367], [6.437, 4.815, 3.986], [3.358, 9.687, 7.86], [7.185, 9.424, 1.804], [8.975, 10.087, 10.579], [2.809, 10.721, 10.285], [7.867, 8.02, 6.474], [8.081, 1.051, 1.412], [9.103, 6.054, 5.244], [6.297, 1.343, 6.106], [0.294, 0.639, 9.242], [5.614, 6.575, 6.914], [7.508, 10.194, 4.254], [3.41, 3.48, 1.989], [3.067, 6.059, 2.17], [0.019, 4.632, 10.107], [6.481, 7.283, 10.656], [1.946, 2.647, 10.432], [8.074, 4.192, 1.756], [8.379, 2.455, 3.994], [10.71, 7.116, 7.667], [4.582, 3.915, 6.955], [0.239, 7.27, 10.252], [0.607, 6.464, 2.594], [7.087, 7.258, 3.804], [7.718, 3.076, 10.202], [10.459, 4.606, 7.595], [7.497, 4.037, 6.117], [5.969, 1.876, 2.924], [10.44, 0.671, 2.49], [8.444, 10.78, 7.516], [3.263, 5.171, 10.351], [5.889, 9.368, 7.91], [4.019, 6.31, 4.558], [9.992, 9.113, 4.29], [1.682, 4.277, 5.399], [5.529, 5.256, 1.32], [5.427, 4.307, 9.559], [5.071, 9.767, 0.123], [6.617, 0.73, 9.842], [2.265, 4.287, 8.033]]}}, "run_times": ["melt and quench on the learned potential PET-MAD-S 1.6 (with VASP's single points, to correct its pressure), 6 runs (96 to 104 atoms): 5,005 to 9,698 s each on 4 vCPUs (AMD EPYC).", "r²SCAN+rVV10 relaxation in VASP, 6 runs (96 to 104 atoms): 592 to 2,139 s each on 16 vCPUs (AMD EPYC).", "r²SCAN response to a field in VASP, 4 runs (96 to 104 atoms): 1,315 to 3,222 s each on 16 vCPUs (AMD EPYC, Intel Xeon).", "r²SCAN+rVV10 force constants in VASP, 4 runs (96 to 104 atoms): 790 to 1,289 s each on 16 vCPUs (AMD EPYC, Intel Xeon).", "r²SCAN+rVV10 elastic constants in VASP, 6 runs (96 to 104 atoms): 1,539 to 2,116 s each on 16 vCPUs (AMD EPYC, Intel Xeon).", "HSE06 levels in VASP, 4 runs (96 to 104 atoms): 233 to 362 s each on 16 vCPUs (AMD EPYC, Intel Xeon).", "r²SCAN optical spectrum in VASP, 4 runs (96 to 104 atoms): 646 to 1,084 s each on 16 vCPUs (AMD EPYC, Intel Xeon)."]}